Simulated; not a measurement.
{"about": "The threshold displacement energy is the least kinetic energy that one atom of a crystal has to be given for a defect to be left behind. It decides which ions and electrons damage the crystal in plasma etching, ion implantation and electron microscopy, and it depends strongly on the direction of the kick.", "case": "N, bonded to 3 Si, in Si2N2O (sinoite structure), kicked in one direction (random direction 3, along [−0.36 −1 0.1], 69° from pointing at a bonded neighbour)", "series": ["Displacing N, bonded to 3 Si, in Si2N2O (sinoite structure), as the kick's direction (indexed in axes of about 8.9, 5.5 and 4.8 Å) changes", "Displacing an atom X, bonded to 3 A, in crystals A2X2Z of the sinoite structure, with the kick's direction fixed (random direction 3, along [−0.36 −1 0.1], 69° from pointing at a bonded neighbour), as the crystal changes"], "method": "Born–Oppenheimer molecular dynamics in r²SCAN, in VASP (plane waves to 400 eV, the PAW files Si_GW, N_GW_new, O_GW_new, the Γ point alone, no spin, and Gaussian smearing of 0.1 eV), in a cell of 200 atoms at the lattice constants of r²SCAN. One atom of the relaxed crystal is given the kick, and our own velocity Verlet integrator moves the atoms on VASP's forces. Friction on the half of the atoms that lie farthest from the kick stands in for the rest of the crystal. A trajectory ends once every atom is back on a site of its own element, though not necessarily its first one, or once the damage has stopped changing. What is left is then relaxed, and counts as damage if an atom is still out of place and the cell lies over 0.5 eV above the perfect one. The kick is raised in strides of 20%, or more while no atom gets far, and the first stride that leaves damage is halved. Where an atom first went over 1.8 bonds and came back, at under two thirds of the threshold, the kicks 9.5% on either side are tried too.", "limits": "The nuclei are classical and start at rest, with no thermal or zero-point motion, which would blur the threshold. The electrons stay in their lowest state without spin, so excited states and doping play no part. The cell as a whole is neutral, though a vacancy and an interstitial in it can take opposite charges. Damage counts as lasting if it's still there at the end, however small the barrier to its healing, so much of it may not survive at room temperature. A stronger kick doesn't always leave more damage, and a narrow window of damage can be missed between the kicks that were tried, or below them.", "tests_of_the_method": "The cell's size, the friction and the rules for ending a trajectory were tested without DFT, on 180 thresholds in eight classical models of Si, diamond, SiC, GaN, CdTe, quartz and MgO, against longer runs in cells of about 4,000 atoms with no friction, and with the damage relaxed in both. Of the thresholds for any damage, 60% were the same and 86% within 20%, but 8% differed by over a factor of 1.5, and those for a vacancy and an interstitial did about as well. In the same models a search in steps of 9.5% found a lower window of damage in a tenth of the cases, a median 30% lower. The PAW files' errors at short range are from two free atoms' energy in r²SCAN, in VASP at 400 eV, less that with all electrons, in PySCF. Of 24 relaxed vacancy–interstitial pairs that were drawn at random (in Al2O3, AlN, GaAs, Ge, MgO, Si3N4, SiC, SiGe, SiO2), and run for 0.5 ps at about 250 K, 24 lasted. ", "lab_check": "In oxides this method missed its check against measurements. It sets r²SCAN's least threshold for a vacancy and an interstitial, over 10 to 16 directions, against one study's least threshold for each atom, as measured by irradiation with electrons: Al in Al2O3, 16.4 against 18 eV (−9%, Radiation Effects 74, 181 (1983)); O in Al2O3, 21.6 against 76 eV (−72%, Radiation Effects 74, 181 (1983)); O in MgO, 19.7 against 49 eV (−60%, J. Chem. Phys. 90, 807 (1989)). Other measurements for O in Al2O3 run from 40 to 90 eV. The median error is 60%, against a pass mark of 25%. Of the 3 pairs whose measured values differ by a factor of 1.5 or more, 3 are in the right order, against a mark of 80%, and the error in their log ratios is 81% of those ratios' size, against a mark of 50%. That is 3 of the 6 atoms that were planned, and the rest were left out for their cost and their little use in chips. Our damage may be among any element and has to last only a picosecond or less, whereas a measurement is put down to one element, and sees only defects that last far longer. The cause of the miss isn't known. These lowest pairs were each run for 0.5 ps at about 280 K and at 890 K. That of O in Al2O3 healed in one of its two runs, but the next lowest, at 23.7 eV, lasted, as did the other two.", "crystal_in_r²SCAN": {"name": "Si2N2O (sinoite structure)", "axes_in_which_directions_are_indexed_Å": {"a": [8.882, 0.0, 0.0], "b": [0.0, 5.493, 0.0], "c": [0.0, 0.0, 4.853]}, "volume_per_atom_Å³": 11.84, "masses_Da": {"Si": 28.08, "N": 14.01, "O": 16.0}, "shortest_distance_between_the_supercell's_images_Å": 14.3, "the_struck_atom's_bonds_Å": {"Si": [1.72, 1.72, 1.73]}, "the_struck_atom's_Bader_charge": -2.3, "mean_Bader_charges": {"Si": 3.12, "N": -2.3, "O": -1.63}}, "direction": {"name": "random direction 3, along [−0.36 −1 0.1], 69° from pointing at a bonded neighbour", "unit_vector": [-0.505, -0.86, 0.077], "atoms_near_its_line": [{"element": "Si", "ahead_Å": 0.18, "aside_Å": 1.71}, {"element": "Si", "ahead_Å": 0.64, "aside_Å": 1.6}, {"element": "O", "ahead_Å": 4.14, "aside_Å": 0.25}]}, "threshold_displacement_energy_in_r²SCAN": {"for_any_lasting_damage": {"eV": 16.4, "between_eV": [15.7, 17.2]}, "for_a_vacancy_and_an_interstitial": {"eV": 16.4, "between_eV": [15.7, 17.2]}, "about": "Each is the middle of the two kicks that it lies between. The second needs an empty site: one that is left over when as many sites as possible are each given an atom of their own, within 0.8 of their shortest bond, or 0.65 for an atom of another element that has a nearer site. In this open network, an atom with up to four neighbours also fills its first site while it keeps half of them, and has no bond to its own element. And a left-over site with up to four neighbours counts as empty only if the changes in all the atoms' coordination numbers, taken without sign and with 2 more for each bond between anions, add up to more than its own number of neighbours. Otherwise the network is taken to have only switched bonds. The second is usually sought up to three times the first, or 153 eV. The first also counts switched bonds and swapped atoms, if they cost over 0.5 eV. Either counts damage among any of the crystal's elements, and not only the struck one."}, "kicks_tried_in_r²SCAN": [{"kick_eV": 11.9, "outcome": "no damage: the crystal healed", "farthest_move_of_the_struck_atom_Å": 1.81, "most_kinetic_energy_of_another_atom_eV": 1.1, "fs": 71, "steps": 45, "drift_in_energy_as_percent_of_the_kick": 1.3}, {"kick_eV": 14.3, "outcome": "no damage: the crystal healed", "farthest_move_of_the_struck_atom_Å": 2.25, "most_kinetic_energy_of_another_atom_eV": 1.3, "fs": 84, "steps": 55, "drift_in_energy_as_percent_of_the_kick": 1.6}, {"kick_eV": 15.7, "outcome": "no damage: the crystal healed", "farthest_move_of_the_struck_atom_Å": 2.71, "most_kinetic_energy_of_another_atom_eV": 1.3, "fs": 153, "steps": 89, "drift_in_energy_as_percent_of_the_kick": 0.2}, {"kick_eV": 17.2, "outcome": "damage (empty sites: 1 N; atoms between sites or sharing one: 1 O; atoms on another element's site: 1 N)", "farthest_move_of_the_struck_atom_Å": 4.18, "most_kinetic_energy_of_another_atom_eV": 0.4, "stored_energy_eV": 9.94, "fs": 298, "steps": 113, "drift_in_energy_as_percent_of_the_kick": 2.8}], "course_of_the_weakest_damaging_kick_in_r²SCAN": {"kick_eV": 17.2, "columns": ["fs", "the struck atom's distance from its site, Å", "its kinetic energy, eV", "the cell's potential energy, eV"], "rows": [[2.92, 0.44, 15.72, 1.49], [3.66, 0.55, 15.09, 2.11], [5.15, 0.76, 13.73, 3.42], [8.31, 1.17, 10.71, 6.25], [11.83, 1.56, 7.48, 9.17], [17.13, 2.03, 4.32, 11.85], [25.71, 2.57, 2.1, 13.57], [40.55, 3.1, 0.45, 15.17], [60.74, 3.1, 0.1, 15.23], [88.81, 3.0, 0.25, 14.76], [130.91, 3.7, 0.46, 12.9], [195.95, 3.99, 0.37, 12.75], [294.16, 4.06, 0.11, 12.16]], "highest_potential_energy": {"eV": 15.61, "as_percent_of_the_kick": 91, "fs": 53.7, "the_struck_atom's_distance_from_its_site_Å": 3.15}, "most_kinetic_energy_of_another_atom": {"element": "O", "eV": 0.44, "fs": 137.9}, "closest_approaches_Å": {"N–N": 2.16, "N–O": 1.41, "N–Si": 1.54, "O–O": 2.48, "O–Si": 1.57, "Si–Si": 2.67}, "error_of_the_PAW_files_for_two_free_atoms_that_close_as_percent_of_the_kick": {"N–O": 0.2, "N–Si": 0.2, "O–Si": 0.3}}, "what_it_leaves_in_r²SCAN": {"kick_eV": 17.2, "the_struck_atom_ends": "on a site of O, 4.0 Å from its start", "empty_sites": [{"element": "N", "from_the_struck_atom's_site_Å": 0.0}], "atoms_out_of_place": 2, "those_atoms": [{"atom": "the struck N (number 4)", "moved_Å": 3.97, "nearest_site": "O", "from_that_site_Å": 0.45, "from_the_nearest_empty_site_or_its_periodic_image_Å": 3.97, "neighbours_Å": [["O", 1.55], ["Si", 1.68], ["Si", 1.68]]}, {"atom": "another O (number 109)", "moved_Å": 1.21, "nearest_site": "O", "from_that_site_Å": 1.21, "from_the_nearest_empty_site_or_its_periodic_image_Å": 3.98, "neighbours_Å": [["N", 1.55], ["Si", 1.85]]}], "atoms_that_took_a_like_atom's_site": 0, "stored_energy_eV": 9.94, "stored_as_percent_of_the_kick": 58}, "energies_by_method": {"about": "Single points in VASP, without spin, on the r²SCAN structures from the kick of 17.2 eV, each less the perfect cell's energy in the same method. They show how far the methods agree on the energies behind the threshold, and aren't thresholds themselves.", "potential_energy_of_its_highest_frame": {"r²SCAN": {"eV": 15.61}, "PBEsol": {"eV": 14.34, "percent_over_r²SCAN": -8.1}, "RPBE": {"eV": 14.08, "percent_over_r²SCAN": -9.8}, "HSE06": {"eV": 16.1, "percent_over_r²SCAN": 3.2}, "with_other_settings": {"r²SCAN on four k-points": {"eV": 15.61, "percent_over_r²SCAN": 0.0}}, "the_methods_agree_on_its_sign": true}, "energy_stored_in_the_relaxed_damage": {"r²SCAN": {"eV": 9.94}, "PBEsol": {"eV": 9.18, "percent_over_r²SCAN": -7.6}, "RPBE": {"eV": 9.14, "percent_over_r²SCAN": -8.0}, "HSE06": {"eV": 10.04, "percent_over_r²SCAN": 1.0}, "with_other_settings": {"r²SCAN on four k-points": {"eV": 9.94, "percent_over_r²SCAN": 0.0}}, "the_methods_agree_on_its_sign": true}, "spin": "In r²SCAN, a start from parallel moments on the atoms around the damage finds no lower state with spin."}, "projectiles_from_r²SCAN's_threshold_for_any_damage": {"about": "The least energy with which each could hand a free atom of this element 16.4 eV, in one head-on collision. These aren't a real ion's thresholds: it loses energy on its way in and pushes on several atoms at once, but in a compound can hand on more by way of another element's atom.", "ions_eV": {"H": 65.5, "He": 23.7, "B": 16.7, "F": 16.8, "Ar": 21.3, "As": 30.9, "Xe": 47.1}, "electron_keV": 95.7}, "structures": {"about": "Lengths are in Å, positions are Cartesian, and atoms are counted from 0.", "primitive_cell": {"symbols": ["Si", "Si", "Si", "Si", "N", "N", "N", "N", "O", "O"], "cell": [[4.4412, -2.7465, 0.0], [4.4412, 2.7465, 0.0], [0.0, 0.0, 4.8528]], "positions": [[1.5688, -0.8306, 0.0012], [7.3137, 0.8306, 2.4276], [7.3137, -0.8306, 0.0012], [1.5688, 0.8306, 2.4276], [1.9322, -0.6825, 1.6759], [6.9502, 0.6825, 4.1023], [6.9502, -0.6825, 1.6759], [1.9322, 0.6825, 4.1023], [4.4412, 1.5741, 4.5989], [4.4412, -1.5741, 2.1725]]}, "struck_atom_of_the_primitive_cell": 4, "supercell_in_primitive_vectors": [[2, 0, 2], [-2, -1, 1], [2, -2, -2]], "struck_atom_of_the_supercell": {"number": 4, "starts_at": [-6.95, -0.683, 6.529]}, "supercell_after_the_kick_of_17.2_eV": {"symbols": ["Si", "Si", "Si", "Si", "N", "N", "N", "N", "O", "O", "Si", "Si", "Si", "Si", "N", "N", "N", "N", "O", "O", "Si", "Si", "Si", "Si", "N", "N", "N", "N", "O", "O", "Si", "Si", "Si", "Si", "N", "N", "N", "N", "O", "O", "Si", "Si", "Si", "Si", "N", "N", "N", "N", "O", "O", "Si", "Si", "Si", "Si", "N", "N", "N", "N", "O", "O", "Si", "Si", "Si", "Si", "N", "N", "N", "N", "O", "O", "Si", "Si", "Si", "Si", "N", "N", "N", "N", "O", "O", "Si", "Si", "Si", "Si", "N", "N", "N", "N", "O", "O", "Si", "Si", "Si", "Si", "N", "N", "N", "N", "O", "O", "Si", "Si", "Si", "Si", "N", "N", "N", "N", "O", "O", "Si", "Si", "Si", "Si", "N", "N", "N", "N", "O", "O", "Si", "Si", "Si", "Si", "N", "N", "N", "N", "O", "O", "Si", "Si", "Si", "Si", "N", "N", "N", "N", "O", "O", "Si", "Si", "Si", "Si", "N", "N", "N", "N", "O", "O", "Si", "Si", "Si", "Si", "N", "N", "N", "N", "O", "O", "Si", "Si", "Si", "Si", "N", "N", "N", "N", "O", "O", "Si", "Si", "Si", "Si", "N", "N", "N", "N", "O", "O", "Si", "Si", "Si", "Si", "N", "N", "N", "N", "O", "O", "Si", "Si", "Si", "Si", "N", "N", "N", "N", "O", "O"], "cell": [[8.8825, -5.4931, 9.7056], [-13.3237, 2.7465, 4.8528], [0.0, -10.9861, -9.7056]], "positions": [[-7.29, -0.82, 4.91], [-1.54, 0.84, 7.28], [-1.54, -0.82, 4.85], [-7.29, 0.8, 7.24], [-8.97, -4.0, 7.34], [-1.91, 0.69, 8.96], [-1.9, -0.67, 6.53], [-6.93, 0.64, 8.91], [-4.43, 1.54, 9.43], [-4.43, -1.43, 7.02], [-7.32, -6.34, -0.01], [-1.61, -4.65, 2.43], [-1.59, -6.31, -0.01], [-7.3, -4.68, 2.42], [-6.96, -6.19, 1.66], [-1.97, -4.8, 4.11], [-1.95, -6.17, 1.67], [-6.86, -4.85, 4.06], [-4.44, -3.87, 4.57], [-4.46, -7.08, 2.15], [-2.89, -3.57, -0.01], [2.85, -1.96, 2.43], [2.86, -3.59, 0.03], [-2.89, -1.9, 2.43], [-2.55, -3.42, 1.67], [2.53, -2.07, 4.11], [2.45, -3.45, 1.69], [-2.5, -2.05, 4.1], [0.02, -1.19, 4.59], [-0.05, -4.27, 2.2], [-2.88, -3.55, 4.85], [2.87, -1.93, 7.28], [2.85, -3.6, 4.86], [-2.85, -1.88, 7.28], [-2.54, -3.4, 6.54], [2.53, -2.07, 8.96], [2.49, -3.44, 6.54], [-2.5, -2.04, 8.96], [0.02, -1.19, 9.44], [-0.03, -4.31, 7.03], [-2.86, -3.56, 9.71], [2.88, -1.91, 12.13], [2.88, -3.58, 9.71], [-2.86, -1.91, 12.13], [-2.49, -3.43, 11.38], [2.52, -2.07, 13.81], [2.52, -3.44, 11.39], [-2.5, -2.07, 13.81], [0.0, -1.19, 14.29], [0.01, -4.3, 11.93], [1.58, -0.84, 0.0], [7.32, 0.82, 2.42], [7.35, -0.83, -0.02], [1.59, 0.82, 2.43], [1.98, -0.69, 1.68], [6.95, 0.66, 4.09], [6.97, -0.72, 1.66], [1.93, 0.68, 4.1], [4.44, 1.55, 4.56], [4.46, -1.74, 2.12], [-2.84, -9.07, -4.86], [2.87, -7.41, -2.42], [2.88, -9.07, -4.86], [-2.86, -7.41, -2.43], [-2.49, -8.92, -3.18], [2.45, -7.58, -0.77], [2.53, -8.93, -3.18], [-2.53, -7.55, -0.75], [-0.03, -6.64, -0.31], [0.03, -9.79, -2.68], [-2.87, -9.07, 0.0], [2.79, -7.38, 2.48], [2.9, -9.05, 0.01], [-2.89, -7.41, 2.42], [-2.51, -8.92, 1.67], [2.38, -7.59, 4.14], [2.54, -8.91, 1.69], [-2.54, -7.55, 4.1], [-0.06, -6.64, 4.62], [0.02, -9.79, 2.18], [-2.89, -9.07, 4.85], [2.86, -7.41, 7.29], [2.85, -9.07, 4.87], [-2.9, -7.41, 7.29], [-2.52, -8.92, 6.53], [2.5, -7.55, 8.96], [2.51, -8.94, 6.55], [-2.52, -7.55, 8.96], [-0.01, -6.66, 9.44], [0.0, -9.82, 7.02], [1.57, -6.32, -4.85], [7.3, -4.66, -2.41], [7.3, -6.32, -4.85], [1.58, -4.67, -2.42], [1.94, -6.17, -3.18], [6.93, -4.8, -0.72], [6.95, -6.17, -3.17], [1.96, -4.83, -0.75], [4.46, -3.89, -0.08], [4.45, -7.06, -2.64], [1.54, -6.34, 0.0], [7.4, -4.72, 2.46], [7.31, -6.33, -0.01], [1.5, -4.69, 2.44], [1.79, -6.21, 1.68], [6.94, -4.81, 4.09], [7.05, -6.17, 1.69], [1.89, -4.82, 4.12], [4.43, -3.92, 4.62], [4.71, -6.98, 0.99], [1.51, -6.33, 4.88], [7.33, -4.67, 7.27], [7.3, -6.36, 4.83], [1.54, -4.66, 7.3], [1.9, -6.18, 6.55], [6.96, -4.81, 8.94], [6.94, -6.18, 6.51], [1.92, -4.8, 8.97], [4.44, -3.95, 9.44], [4.43, -7.06, 7.03], [1.55, -6.32, 9.71], [7.32, -4.67, 12.12], [7.31, -6.33, 9.7], [1.58, -4.67, 12.15], [1.91, -6.18, 11.39], [6.98, -4.8, 13.8], [6.94, -6.18, 11.37], [1.97, -4.82, 13.83], [4.47, -3.93, 14.29], [4.42, -7.03, 11.92], [5.99, -3.59, 4.86], [11.77, -1.91, 7.28], [11.78, -3.57, 4.86], [6.01, -1.93, 7.28], [6.39, -3.43, 6.52], [11.4, -2.06, 8.96], [11.41, -3.43, 6.53], [6.36, -2.07, 8.95], [8.87, -1.2, 9.44], [8.9, -4.33, 7.01], [1.58, -11.82, -4.85], [7.3, -10.17, -2.43], [7.33, -11.84, -4.87], [1.59, -10.15, -2.41], [1.94, -11.67, -3.17], [6.94, -10.31, -0.75], [6.94, -11.68, -3.2], [1.94, -10.3, -0.73], [4.44, -9.45, -0.34], [4.44, -12.59, -2.7], [1.58, -11.81, 0.0], [7.29, -10.15, 2.43], [7.31, -11.82, 0.0], [1.59, -10.15, 2.43], [1.94, -11.67, 1.68], [6.93, -10.32, 4.1], [6.96, -11.67, 1.67], [1.94, -10.32, 4.11], [4.43, -9.37, 4.6], [4.45, -12.55, 2.18], [1.57, -11.83, 4.85], [7.31, -10.14, 7.28], [7.31, -11.81, 4.85], [1.56, -10.17, 7.28], [1.92, -11.7, 6.53], [6.93, -10.29, 8.95], [6.95, -11.66, 6.53], [1.92, -10.31, 8.96], [4.42, -9.41, 9.43], [4.44, -12.59, 7.0], [5.98, -9.06, 0.0], [11.73, -7.4, 2.43], [11.7, -9.06, 0.01], [5.91, -7.37, 2.35], [6.35, -8.93, 1.68], [11.38, -7.55, 4.11], [11.35, -8.9, 1.68], [6.43, -7.58, 4.05], [8.89, -6.61, 4.6], [8.86, -9.8, 2.19], [6.01, -9.05, 4.83], [11.76, -7.41, 7.29], [11.75, -9.07, 4.85], [6.0, -7.41, 7.27], [6.37, -8.92, 6.52], [11.39, -7.58, 8.97], [11.4, -8.92, 6.53], [6.37, -7.55, 8.95], [8.89, -6.67, 9.47], [8.89, -9.8, 7.05], [6.01, -14.57, -0.01], [11.75, -12.9, 2.42], [11.76, -14.56, 0.0], [6.02, -12.9, 2.42], [6.38, -14.42, 1.67], [11.39, -13.05, 4.1], [11.4, -14.42, 1.67], [6.38, -13.05, 4.1], [8.88, -12.16, 4.59], [8.9, -15.34, 2.14]]}}, "run_times": ["r²SCAN relaxation of the crystal's own cell in VASP (10 atoms): 422 s on 16 vCPUs (Intel Xeon).", "r²SCAN relaxation in VASP (200 atoms): 617 s on 32 vCPUs (Intel Xeon).", "a leg of a r²SCAN trajectory in VASP, 8 runs (200 atoms): 497 to 3,744 s each on 32 vCPUs (AMD EPYC, Intel Xeon).", "r²SCAN relaxation after a trajectory, in VASP (200 atoms): 898 s on 32 vCPUs (AMD EPYC).", "single points in VASP (r²SCAN, PBEsol, RPBE), 3 runs (200 atoms): 266 to 349 s each on 32 vCPUs (AMD EPYC, Intel Xeon).", "single point in VASP (r²SCAN), 4 runs (200 atoms): 369 to 884 s each on 32 vCPUs (AMD EPYC, Intel Xeon).", "single points in VASP (r²SCAN, HSE06), 3 runs (200 atoms): 1,194 to 2,626 s each on 32 vCPUs (AMD EPYC).", "r²SCAN single point in VASP, with Bader's charges by critic2 (200 atoms): 233 s on 32 vCPUs (AMD EPYC)."]}